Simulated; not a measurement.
{"formula": "Mg4In5Sn2", "space_group": "P2/m", "property": "plasma frequency and Fermi velocity", "method": {"name": "r²SCAN", "program": "The DFT code and BoltzTraP2 26.3.1", "known_error": "In our tests on 28 metals, its plasma frequencies missed the measured ones by 13% in the median and were mostly too high, most of all in the magnets Fe and FeSn, at 1.7 and 2.6 times the measured."}, "notes": ["BoltzTraP2 interpolated the bands from 11936 irreducible k-points. The sums over the Fermi surface are at 300 K, without spin–orbit coupling. The plasma frequency is Drude's, unscreened. All electrons are taken to have one mean free path λ, which isn't calculated. Correlations that make electrons heavier are left out."], "structure": {"cell": {"a": 7.908, "b": 3.199, "c": 10.519, "beta": 94.39}, "sites": [["Mg", "2m", 0.2634, 0, 0.8478], ["Mg", "2m", 0.3943, 0, 0.3555], ["In", "1b", 0, 0.5, 0], ["In", "2n", 0.0631, 0.5, 0.2999], ["In", "2n", 0.3806, 0.5, 0.1065], ["Sn", "2n", 0.2777, 0.5, 0.5876]], "relaxed_in": "r²SCAN", "starting_structure": "a calculated one from the Alexandria database"}, "values": {"plasma_frequency_eV": 6.54, "rms_fermi_velocity_1e5_m_per_s": 10.5, "resistivity_times_mean_free_path_1e-16_ohm_m2": 12.8, "lowest_plasma_frequency_eV": 6.07, "highest_plasma_frequency_eV": 7.32, "resistivity_times_mean_free_path_along_best_axis_1e-16_ohm_m2": 11.0, "resistivity_times_mean_free_path_along_worst_axis_1e-16_ohm_m2": 14.2}, "ground_state": {"method": "r²SCAN", "program": "dft", "energy_above_hull_meV_per_atom": 64, "magnetic_order": "none"}, "notes_on_the_results": {"notes": ["The plasma frequency is 7.32 eV along b, 6.17 at 12° from [10−1] and 6.07 at 4° from [101], with a root mean square of 6.54. On their own k-mesh, these sums have 0.36 states per eV and atom at the Fermi level.", "The resistivity times λ is 11.0 × 10⁻¹⁶ Ω m² along b, 13.7 at 9° from the normal to the bc plane and 14.2 at 9° from c, with a harmonic mean of 12.8."]}, "run_times": {"this_property": ["r²SCAN single point with band energies, 18 runs (11 atoms, 168 k-points): from 13 s (bands at 85 k-points) to 60 s (bands at 1,989 k-points) on 16 vCPUs (AMD EPYC), summing to 11 min.", "BoltzTraP2, band interpolation and Boltzmann transport, 4 runs (11 atoms): from 11 s (8 bands, 85 irreducible k-points) to 24 s (9 bands, 1,526 irreducible k-points) on 4 vCPUs (AMD EPYC), summing to 67 s.", "BoltzTraP2, band interpolation and Boltzmann transport, 2 runs (11 atoms, 9 bands): 53 s (4,329 irreducible k-points) and 10 min (11,936 irreducible k-points) on 32 vCPUs (AMD EPYC).", "Together these used 8.9 vCPU-hours."]}}